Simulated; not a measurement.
{"formula": "CsRu(PO4)2", "space_group": "P-3", "property": "magnetocrystalline anisotropy and orbital moments", "method": {"name": "r²SCAN with spin–orbit coupling, in the projected form, by second variation", "program": "dft", "known_error": "On insulators with first-row d³ or high-spin d⁵ ions in our tests, it missed the measured anisotropy by up to 0.35 meV per magnetic atom. On eight of those in the DFT code, second variation missed by up to 0.13 meV, which was half of that crystal's measured value, and gave the wrong sign for one with a tiny anisotropy. r²SCAN has no unique form for spins that can tilt. On 60 random magnets with small cells, in the DFT code but with older PAW data and coarser k-meshes, the spin–orbit part in its multicollinear form, which we trust less, differed from the projected form's by a median of 21%, and had the other sign for 6. In the projected form, second variation came within 10% of self-consistent runs for 56 of the 58 of those that had both."}, "notes": ["These values belong to the calculated collinear order, which may well not be the real one, and another order would have others.", "With 4d and 5d ions we have set three insulators against measurements, whose sizes are uncertain by a factor of two or three. For SrRu₂O₆ and NaOsO₃ r²SCAN gave the measured easy axis, but a smaller size, by up to about five times, or fifteen with canting left out. For (NH₄)₂ReF₆, with rubidium standing in for its ammonium, it gave about twice the size that a powder's susceptibility suggests, and the other sign.", "The anisotropy is for 0 K, and includes the dipolar energy. We haven't tested the orbital moments against measurements.", "An element's sites are numbered as they come in the structure.", "The remaining notes are on the crystal's structure and ground state.", "r²SCAN can choose the wrong magnetic order, or give one to a crystal that really has none."], "caution": "The crystal's structure or ground state is in some doubt; see the notes after the results.", "structure": {"cell": {"a": 4.852, "c": 9.147}, "sites": [["Cs", "1a", 0, 0, 0], ["Ru", "1b", 0, 0, 0.5], ["P", "2d", "1/3", "2/3", 0.3155], ["O", "2d", "1/3", "2/3", 0.1532], ["O", "6g", 0.0565, 0.3484, 0.377]], "relaxed_in": "r²SCAN", "starting_structure": "a calculated one, made by putting other elements into a structure from the Materials Project or the Crystallography Open Database and relaxing it with the learned potential PET-OMat"}, "values": {"anisotropy_constant_MJ_per_m3": 0.71, "anisotropy_energy_meV_per_magnetic_atom": 0.82, "easy_axis": "[0.06 −0.23 1]", "hard_axis": "[0.50 1 0.05]", "direction_is_clear_of_the_known_error": true, "orbital_moments_μB": {"spins along [0.06 −0.23 1]": {"Ru": -0.014, "O2": 0.002}, "spins along [1 0.01 −0.05]": {"Ru": -0.016, "O2": 0.004}}}, "ground_state": {"method": "r²SCAN", "program": "dft", "energy_above_hull_meV_per_atom": 0, "magnetic_order": "antiferromagnetic"}, "notes_on_the_results": {"notes": ["In the calculated order, spins are opposed in 2/3 of the Ru–Ru pairs at 4.85 Å. The real crystal's pattern can be another.", "Spin–orbit coupling is added to the collinear state by second variation. In r²SCAN the spin moments within atomic spheres are Ru ±1.49, O2 ±0.09 μB. Without spin–orbit coupling, and on a rough k-mesh, the gap is about 0.9 eV.", "The easiest direction is [0.06 −0.23 1]. Spins along [1 0.01 −0.05] cost 0.82 meV per magnetic atom more, and along [0.50 1 0.05], the hardest, 0.90. The barrier between the first two is K = 0.71 MJ/m³. The order has less symmetry than the crystal, and this is for the domain whose spins are reversed by the shortest step along [110] and kept by that along a.", "In meV per magnetic atom, the energy along [1 0.01 −0.05] less that along [0.06 −0.23 1] is made of +0.83 from spin–orbit coupling in second variation and +0.00 from the dipolar fields between the atoms (without a sample's shape). Half the change in each element's spin–orbit energy is Cs +0.01, Ru +0.80, P +0.01, O −0.03. That splits what two elements cause together equally between them, and would add up to the first part if second order were exact.", "Orbital moments are means over a site's atoms, projected on orthogonalised (Löwdin) atomic orbitals, in second variation, and positive where parallel to the atom's spin.", "The dipolar part is summed over the spin density of the run without spin–orbit coupling. It leaves out each atom's field on itself, taking an atom to be all the points that lie nearest to it.", "In its projected form, r²SCAN sees the spin density only along the direction that is being tested, so a tilt of the spins away from that direction has no exchange field.", "The finest k-mesh has 432 points, with a smearing of 0.05 eV. The directions are compared by their free energies at that smearing. The PAW data and the cutoff, of 594 eV, are the defaults of the DFT code.", "The remaining notes are on the crystal's structure and ground state.", "A non-collinear magnetic order, of which none was calculated, is likely to be lower.", "Without a U, the gap in r²SCAN of a compound with moments on an open d shell can be several times too narrow.", "The ground state leaves out spin–orbit coupling, which is strong on Ru, and can change or remove the moments, and with them the order and any gap."]}, "run_times": {"this_property": ["r²SCAN single point (24 atoms, 54 k-points, spin-polarised): 46 s on 8 vCPUs (Intel Xeon).", "NumPy and SciPy, dipolar sum over the spin density: 20 s on 8 vCPUs (Intel Xeon).", "r²SCAN single point with force-theorem magnetic anisotropy, continued from the converged state (24 atoms, 54 k-points, 432-point k-mesh for the non-self-consistent bands, spin-polarised): 14 min on 8 vCPUs (Intel Xeon).", "Together these used 2.0 vCPU-hours."]}}